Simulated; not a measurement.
{"formula": "SrF2", "space_group": "Fm-3m", "property": "the band gap in the modified Becke–Johnson potential, a semilocal stand-in for a hybrid", "method": {"name": "the mBJ potential, starting from the crystal as relaxed in r²SCAN", "program": "VASP 6.6.1", "run_in": "mBJ", "in_general": "Tran and Blaha's potential (2009) is made for gaps. It is self-consistent on the ground state's structure and magnetic order, without spin–orbit coupling. In our tests against measured gaps, it erred by 0.2 eV without bias for 29 common s–p semiconductors, where r²SCAN was 0.55 too low. mBJ averaged 0.7 too low for wide-gap insulators, 0.4 for empty d shells and 1.3 for copper(I). Open d shells can be far off. VASP gives the potential and its levels, and our own scripts find the band edges.", "caveats": ["The authors of mBJ fitted its two parameters to the measured band gaps of 23 solids, and this crystal may have been among them."]}, "structure": {"cell": {"a": 5.791}, "sites": [["Sr", "4a", 0, 0, 0], ["F", "8c", 0.25, 0.25, 0.25]], "relaxed_in": "r²SCAN", "starting_structure": "a measured one from the Crystallography Open Database"}, "values": {"band_gap_in_mBJ_in_eV": 10.79, "excess_of_the_least_direct_gap_over_the_band_gap_in_mBJ_in_eV": 0.06}, "notes_on_the_results": {"notes": ["Band gap in mBJ, by VASP, on the structure that r²SCAN gave: 10.79 eV, indirect, from X to Γ. The least direct gap is 10.85 eV, at Γ.", "The potential's strength c, which follows from the cell's mean of |∇ρ|/ρ, is 1.52. Becke and Johnson's own potential has c = 1.", "Band gap in r²SCAN itself, by our DFT code in the ground state: 7.60 eV, indirect, from X to Γ."]}, "run_times": {"this_calculation": ["VASP, mBJ ground state and band-edge search (3 atoms, 6×6×6 k-mesh): 52 s on 16 vCPUs (AMD EPYC)."]}}